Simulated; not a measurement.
{"formula": "Al3H7S", "space_group": "P3m1", "property": "effective masses", "method": {"name": "r²SCAN+rVV10 without spin–orbit coupling or phonons, as the bare bands' conductivity masses, averaged over each edge's carriers at 300 K", "program": "The DFT code and BoltzTraP2 26.3.1", "known_error": "In our tests against HSE06 with spin–orbit coupling, r²SCAN's mean masses were 8% off for the electrons of 12 semiconductors and 13% off for the holes of nine, which were mostly too light."}, "notes": ["A carrier's mass is the harmonic mean over directions.", "The distance to the next band is the least at one k-point, among the states within 0.1 eV of the edge.", "Coordinates of k are in the reciprocal axes of the conventional cell.", "The remaining notes are on the crystal's structure and ground state.", "The gap in r²SCAN+rVV10 is typically 20 to 30% too narrow, by our tests."], "values": {"electron_mass_mₑ": 1.3, "electron_masses_by_direction_mₑ": {"in the ab plane": 0.86, "along c": 25}, "electron_density_of_states_mass_mₑ": 4.5, "effective_density_of_conduction_states_at_300_K_per_cm3": 2.4e+20, "conduction_bottom_at": "near k = (0.33, 0.33, 0.28)", "distance_to_the_next_conduction_band_eV": 1.42, "hole_mass_mₑ": 2.3, "hole_masses_by_direction_mₑ": {"in the ab plane": 1.7, "along c": 12}, "hole_density_of_states_mass_mₑ": 4.7, "effective_density_of_valence_states_at_300_K_per_cm3": 2.5e+20, "valence_top_at": "K", "distance_to_the_next_valence_band_eV": 0.26}, "structure": {"cell": {"a": 5.569, "c": 5.407}, "sites": [["Al", "3d", 0.1674, 0.8326, 0], ["H", "1a", 0, 0, 0.2037], ["H", "3d", 0.4762, 0.5238, 0.1684], ["H", "3d", 0.8533, 0.1467, 0.8665], ["S", "1b", "1/3", "2/3", 0.6946]], "relaxed_in": "r²SCAN+rVV10", "starting_structure": "a calculated one from the Alexandria database"}, "ground_state": {"method": "r²SCAN+rVV10", "program": "dft", "energy_above_hull_meV_per_atom": 73, "magnetic_order": "none"}, "run_times": {"this_property": ["r²SCAN+rVV10 single point with band energies, 2 runs (11 atoms, 80 k-points): 6 s (bands at 1 k-point) and 10 s (bands at 62 k-points) on 4 vCPUs (Intel Xeon).", "r²SCAN+rVV10 single point with band energies, 4 runs (11 atoms, 80 k-points): from 4 s (bands at 253 k-points) to 13 s (bands at 262 k-points) on 16 vCPUs (Intel Xeon), summing to 33 s.", "BoltzTraP2, band interpolation and Boltzmann transport (11 atoms, 4 bands, 549 irreducible k-points): 11 s on 4 vCPUs (AMD EPYC).", "Together these used 11 vCPU-minutes."]}}